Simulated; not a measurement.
{"material": "ZrO2 with Al on 12.5% of the cation sites and compensating vacancies on 3.12% of the O sites, with the dopants filling adjacent cation planes in turn, normal to the polar phase's b axis, stress-free", "wanted": "its permittivity, stiffness and piezoelectric constants", "series": ["ZrO2 with 4 Al on cation sites and 2 anion vacancies, in a cell of 32 formula units, stress-free: the dopants' arrangement changes", "ZrO2 with 2n Al on cation sites and n anion vacancies, in a cell of 32 formula units, with the dopants filling adjacent cation planes in turn, normal to the polar phase's b axis, stress-free: the number n changes", "ZrO2 with 4 X on cation sites and 2 anion vacancies, in a cell of 32 formula units, with the dopants filling adjacent cation planes in turn, normal to the polar phase's b axis, stress-free: the element X changes"], "method": "Plane-wave PAW DFT in our DFT code, at 0 K, in a neutral periodic cell of 32 formula units, Zr28Al4O62, with a smooth cutoff centred at 570 eV (510 in HSE06). Structures were searched with the learned potential PET-MAD, and relaxed on the forces of r²SCAN+rVV10. Vacancies and guest anions are on the lowest sites that a search of each stress-free phase found. The search for the tetragonal phase leans against forms in which Hf and Zr lose their eighth bond, so such a form can lie lower. The cell's edges are relaxed and its angles held, but for the monoclinic one. Values in r²SCAN, PBEsol, LDA and HSE06 are each relaxed again in that functional, on its own lattice. Gaps are between the last filled and the first empty level on four k-points that include Γ, after a search for lower electronic states. Optical permittivities and Born charges are by perturbation theory, on k-points that our DFT code refines. The ions' harmonic response, the stiffness and the Berry phases are by finite differences on the k-point (¼, ¼, ¼), and in HSE06 on those four points.", "definitions": "Permittivities are relative and at fixed strain, stiffnesses are at fixed field, and piezoelectric constants are the proper ones. All are those of one domain, with no part from moving walls, hopping defects or a change of phase. Axes 1, 2 and 3 are x, y and z, which lie along or near each cell's a, b and c. In the polar phase a is the long axis, and c points along the polarisation as counted from the fluorite structure. The tetragonal phase has a cell like the fluorite's, and its fourfold axis is that of its largest shift, which is usually a. d33f is along c, with the plane across it clamped. A mean is a third of the trace. The effective polar frequency is that at which one vibration with all the Born charges' strength would give the ions' part of the permittivity. The shifts are means along axis 3, for a field or a strain along it, and linearity is tested only there. Coordinations are Hoppe's effective ones.", "known_errors": ["Mean errors of r²SCAN+rVV10 against measurements at room temperature, with marks that were set beforehand: monoclinic and polar fluorites' static permittivity, 17% on 4 values (mark 25%); bulk yttria-stabilised zirconia's static permittivity, 21% on 4 values (mark 20%) and 44% on 1 change with doping, which misses; doped tetragonal and cubic films' static permittivity, 41% on 6 values (mark 25%), which misses; yttria-stabilised zirconia's optical permittivity, 9% on 1 value (mark 10%).", "For HfO2 and its alloys alone, the sizes were off by these amounts: static permittivity −31 to +145% (8 values).", "For ZrO2 and its alloys alone, the sizes were off by these amounts: static permittivity −11 to +27% (6 values); optical permittivity +9% (1 value).", "Laboratories differ by up to about half on these permittivities. Stiffnesses, piezoelectric constants, strained films and uncompensated vacancies weren't checked against measurements.", "Against denser k-meshes, in one or two doped cells, the semilocal permittivities, stiffnesses and e33 moved by 0.2% at most, and the shears' e by under 2%, but the one k-point splits tetragonal HfO2's two equal principal values by up to 6%.", "In 16 polar cells VASP, along our DFT code's patterns of shifts, differed on average by 2.9% in the ions' part of ε33, 3.7% in e33 and 0.6% in C33.", "In 3 doped hafnias, the standard deviation between two or three quasi-random arrangements was 0 to 2% in the monoclinic phase's mean static permittivity, 1 to 5% in the polar one's, 18 to 39% in the tetragonal one's and 7 to 43% in e33.", "In 5 doped zirconias, the standard deviation between two or three quasi-random arrangements was 0 to 1% in the monoclinic phase's mean static permittivity, 1 to 10% in the polar one's, 2 to 7% in the tetragonal one's and 3 to 32% in e33."], "doubts": ["Some of these results are doubtful; see the notes after them."], "phases": {"polar orthorhombic (Pca2₁)": {"mean_static_permittivity": {"r²SCAN+rVV10": 34.1, "r²SCAN": 31.6, "PBEsol": 32.0, "HSE06": 28.7}, "static_permittivity_11_22_33": {"r²SCAN+rVV10": [20.2, 28.9, 53.2], "r²SCAN": [20.7, 28.9, 45.1], "PBEsol": [21.5, 29.8, 44.6], "HSE06": [20.4, 27.1, 38.7]}, "mean_optical_permittivity": {"r²SCAN+rVV10": 4.8, "r²SCAN": 4.78, "PBEsol": 5.23, "HSE06": 4.47}, "e33_C_per_m2": {"r²SCAN+rVV10": -0.72, "r²SCAN": -0.52, "PBEsol": -0.79, "HSE06": -0.5}, "e31_C_per_m2": {"r²SCAN+rVV10": 1.02, "r²SCAN": 0.04, "PBEsol": 0.39, "HSE06": -0.32}, "e32_C_per_m2": {"r²SCAN+rVV10": -0.87, "r²SCAN": -0.84, "PBEsol": -0.76, "HSE06": -0.73}, "e15_C_per_m2": {"r²SCAN+rVV10": -0.02, "r²SCAN": -0.12, "PBEsol": -0.04, "HSE06": -0.18}, "e24_C_per_m2": {"r²SCAN+rVV10": 1.15, "r²SCAN": 1.11, "PBEsol": 1.11, "HSE06": 0.98}, "d33_pm_per_V": {"r²SCAN+rVV10": -2.5, "r²SCAN": -1.2, "PBEsol": -2.3, "HSE06": -1.0}, "d31_pm_per_V": {"r²SCAN+rVV10": 5.7, "r²SCAN": 1.2, "PBEsol": 3.1, "HSE06": -0.5}, "d32_pm_per_V": {"r²SCAN+rVV10": -3.0, "r²SCAN": -2.1, "PBEsol": -2.0, "HSE06": -1.4}, "d15_pm_per_V": {"r²SCAN+rVV10": -0.6, "r²SCAN": -2.9, "PBEsol": -1.0, "HSE06": -4.4}, "d24_pm_per_V": {"r²SCAN+rVV10": 23.0, "r²SCAN": 21.1, "PBEsol": 25.1, "HSE06": 17.6}, "d33f_pm_per_V": {"r²SCAN+rVV10": -2.0, "r²SCAN": -1.56, "PBEsol": -2.15, "HSE06": -1.52}, "C11_C22_C33_GPa": {"r²SCAN+rVV10": [289, 395, 404], "r²SCAN": [277, 387, 394], "PBEsol": [285, 378, 384], "HSE06": [276, 396, 400]}, "C23_C13_C12_GPa": {"r²SCAN+rVV10": [131, 102, 114], "r²SCAN": [127, 92, 106], "PBEsol": [127, 99, 112], "HSE06": [127, 86, 104]}, "C44_C55_C66_GPa": {"r²SCAN+rVV10": [52, 49, 77], "r²SCAN": [55, 45, 76], "PBEsol": [48, 47, 73], "HSE06": [59, 44, 78]}, "Hill_bulk_and_shear_moduli_GPa": {"r²SCAN+rVV10": [195, 78], "r²SCAN": [186, 77], "PBEsol": [189, 74], "HSE06": [185, 79]}, "gap_eV": {"r²SCAN+rVV10": 4.14, "r²SCAN": 4.15, "PBEsol": 3.64, "HSE06": 5.32}, "lattice_constants_A": {"r²SCAN+rVV10": [5.221, 5.02, 5.066], "r²SCAN": [5.242, 5.03, 5.078], "PBEsol": [5.207, 5.012, 5.056], "HSE06": [5.228, 5.014, 5.062]}, "no_value": {"LDA": "It relaxed to a structure nearer to the tetragonal phase. It ended 0.30 Å rms from the pure tetragonal phase, with 3 atoms over 0.7 Å from its sites, and 15% of the way to the antipolar phase."}, "what_explains_them_in_r²SCAN+rVV10": {"volume_per_cation_site_A3": 33.19, "density_g_per_cm3": 5.713, "by_element": {"Al": {"coordination": 4.5, "bond_A": 1.841, "bader_charge_e": 2.58, "mean_born_charge_e": 3.28, "shift_against_O_pm_per_MV_per_cm": 11.51, "shift_against_O_pm_per_percent_of_strain": -1.49}, "Zr": {"coordination": 6.4, "bond_A": 2.135, "bader_charge_e": 2.69, "mean_born_charge_e": 5.27, "shift_against_O_pm_per_MV_per_cm": 8.37, "shift_against_O_pm_per_percent_of_strain": -0.51}, "O": {"coordination": 3.0, "bond_A": 2.085, "bader_charge_e": -1.38, "mean_born_charge_e": -2.59}}, "largest_shear_stress_that_the_held_shape_leaves_GPa": 1.8, "anions'_mean_polar_shift_A": 0.148, "vacancies'_and_guest_anions'_sites": [{"what": "anion vacancy", "bonded_sites": ["Al", "Al", "Zr"], "nearest_dopant_A": 2.1, "nearest_vacancy_A": 3.0}, {"what": "anion vacancy", "bonded_sites": ["Al", "Zr", "Zr"], "nearest_dopant_A": 2.0, "nearest_vacancy_A": 3.0}], "effective_polar_frequency_per_cm": 246, "ions'_part_of_the_permittivity_33": {"linear": 48.4, "between fields of ±1 MV/cm": 182.7}, "with_the_ions_clamped": {"e33_C_per_m2": 0.41, "C33_GPa": 447}, "ions'_part_of_e33_C_per_m2": {"linear": -1.13, "between strains of ±0.5%": -1.17}}}, "tetragonal (P4₂/nmc)": {"mean_static_permittivity": {"r²SCAN+rVV10": 35.1, "r²SCAN": 37.5, "PBEsol": 38.5, "LDA": 31.4, "HSE06": 37.0}, "static_permittivity's_principal_values": {"r²SCAN+rVV10": [22.8, 37.8, 44.7], "r²SCAN": [23.1, 40.5, 49.0], "PBEsol": [24.4, 41.3, 49.7], "LDA": [23.5, 35.1, 35.7], "HSE06": [22.9, 39.1, 49.2]}, "mean_optical_permittivity": {"r²SCAN+rVV10": 4.86, "r²SCAN": 4.84, "PBEsol": 5.3, "LDA": 5.28, "HSE06": 4.52}, "Hill_bulk_and_shear_moduli_GPa": {"r²SCAN+rVV10": [211, 77]}, "gap_eV": {"r²SCAN+rVV10": 4.36, "r²SCAN": 4.36, "PBEsol": 3.87, "LDA": 3.89, "HSE06": 5.54}, "lattice_constants_A": {"r²SCAN+rVV10": [5.141, 5.029, 5.074], "r²SCAN": [5.159, 5.039, 5.084], "PBEsol": [5.124, 5.02, 5.063], "LDA": [5.074, 4.983, 5.027], "HSE06": [5.139, 5.023, 5.068]}, "share_of_Hf_and_Zr_with_eight_bonds_of_those_that_vacancies_allow": {"r²SCAN+rVV10": 0.86, "r²SCAN": 0.86, "PBEsol": 0.86, "LDA": 0.86, "HSE06": 0.86}, "what_explains_them_in_r²SCAN+rVV10": {"volume_per_cation_site_A3": 32.8, "density_g_per_cm3": 5.782, "by_element": {"Al": {"coordination": 4.2, "bond_A": 1.805, "bader_charge_e": 2.58, "mean_born_charge_e": 3.22, "shift_against_O_pm_per_MV_per_cm": 0.78}, "Zr": {"coordination": 6.7, "bond_A": 2.152, "bader_charge_e": 2.69, "mean_born_charge_e": 5.31, "shift_against_O_pm_per_MV_per_cm": 1.42}, "O": {"coordination": 3.1, "bond_A": 2.091, "bader_charge_e": -1.38, "mean_born_charge_e": -2.61}}, "largest_shear_stress_that_the_held_shape_leaves_GPa": 1.0, "anions'_mean_tetragonal_shift_along_a_b_c_A": [0.26, 0.02, 0.12], "vacancies'_and_guest_anions'_sites": [{"what": "anion vacancy", "bonded_sites": ["Zr", "Zr", "Zr", "Zr"], "nearest_dopant_A": 5.4, "nearest_vacancy_A": 5.6}, {"what": "anion vacancy", "bonded_sites": ["Al", "Zr", "Zr", "Zr"], "nearest_dopant_A": 2.1, "nearest_vacancy_A": 5.6}], "effective_polar_frequency_per_cm": 244, "ions'_part_of_the_permittivity_33": {"linear": 34.1, "between fields of ±1 MV/cm": 34.0}}}, "monoclinic (P2₁/c)": {"mean_static_permittivity": {"r²SCAN+rVV10": 18.4, "r²SCAN": 18.7, "PBEsol": 19.0, "LDA": 18.1, "HSE06": 18.0}, "static_permittivity's_principal_values": {"r²SCAN+rVV10": [15.9, 18.6, 20.6], "r²SCAN": [16.2, 18.9, 21.0], "PBEsol": [16.7, 19.5, 20.8], "LDA": [15.9, 18.7, 19.8], "HSE06": [15.8, 18.2, 19.9]}, "mean_optical_permittivity": {"r²SCAN+rVV10": 4.6, "r²SCAN": 4.58, "PBEsol": 4.99, "LDA": 4.98, "HSE06": 4.28}, "Hill_bulk_and_shear_moduli_GPa": {"r²SCAN+rVV10": [177, 82]}, "gap_eV": {"r²SCAN+rVV10": 4.29, "r²SCAN": 4.29, "PBEsol": 3.71, "LDA": 3.7, "HSE06": 5.43}, "lattice_constants_A": {"r²SCAN+rVV10": [5.324, 5.116, 5.139], "r²SCAN": [5.338, 5.13, 5.154], "PBEsol": [5.305, 5.111, 5.146], "LDA": [5.262, 5.072, 5.104], "HSE06": [5.32, 5.122, 5.143]}, "what_explains_them_in_r²SCAN+rVV10": {"angles_deg": [90.0, 90.0, 99.3], "volume_per_cation_site_A3": 34.53, "density_g_per_cm3": 5.492, "by_element": {"Al": {"coordination": 4.5, "bond_A": 1.844, "bader_charge_e": 2.59, "mean_born_charge_e": 3.26, "shift_against_O_pm_per_MV_per_cm": 0.51}, "Zr": {"coordination": 6.4, "bond_A": 2.129, "bader_charge_e": 2.68, "mean_born_charge_e": 5.17, "shift_against_O_pm_per_MV_per_cm": 0.59}, "O": {"coordination": 3.1, "bond_A": 2.084, "bader_charge_e": -1.38, "mean_born_charge_e": -2.55}}, "largest_shear_stress_that_the_held_shape_leaves_GPa": 1.4, "vacancies'_and_guest_anions'_sites": [{"what": "anion vacancy", "bonded_sites": ["Al", "Al", "Zr"], "nearest_dopant_A": 2.0, "nearest_vacancy_A": 2.8}, {"what": "anion vacancy", "bonded_sites": ["Al", "Al", "Zr"], "nearest_dopant_A": 2.0, "nearest_vacancy_A": 2.8}], "effective_polar_frequency_per_cm": 351, "ions'_part_of_the_permittivity_33": {"linear": 14.4, "between fields of ±1 MV/cm": 14.4}}}}, "changes": {"from": "ZrO2 with Al on 12.5% of the cation sites and compensating vacancies on 3.12% of the O sites, stress-free", "the tetragonal phase's mean static permittivity": {"methods_agree_on_the_sign": "yes", "note": "In at least one method the other case's tetragonal cell is far from its pure phase."}, "the monoclinic phase's mean static permittivity": {"r²SCAN+rVV10": -1.1, "r²SCAN": -1.8, "PBEsol": -1.1, "LDA": -0.8, "HSE06": -1.1, "methods_agree_on_the_sign": "yes"}}, "r²SCAN+rVV10_structure_of_the_polar_phase": {"cell_A": [[10.441, 0.0, 0.0], [0.0, 10.039, 0.0], [0.0, 0.0, 10.133]], "fractional_positions": {"Al": "0.9984 0.9964 0.9982; 0.9620 0.9838 0.4798; 0.7384 0.0074 0.2523; 0.3052 0.9737 0.2277", "Zr": "0.0155 0.7605 0.7549; 0.0115 0.7718 0.2503; 0.9944 0.5033 0.0008; 0.9879 0.4892 0.4999; 0.9957 0.2564 0.7660; 0.0026 0.2444 0.2366; 0.7699 0.9926 0.7467; 0.7494 0.7686 0.0048; 0.7417 0.7632 0.4954; 0.7623 0.4979 0.7531; 0.7679 0.4932 0.2522; 0.7461 0.2481 0.0106; 0.7312 0.2547 0.5068; 0.4978 0.9953 0.9975; 0.4803 0.9952 0.4935; 0.5180 0.7555 0.7511; 0.5152 0.7474 0.2521; 0.4881 0.4959 0.0002; 0.4833 0.4923 0.5066; 0.5111 0.2624 0.7571; 0.5104 0.2584 0.2533; 0.2649 0.9871 0.7591; 0.2387 0.7645 0.0143; 0.2318 0.7621 0.4996; 0.2534 0.4951 0.7446; 0.2572 0.4938 0.2484; 0.2382 0.2444 0.9957; 0.2310 0.2461 0.4856", "O": "0.8602 0.8517 0.8532; 0.8985 0.8618 0.6060; 0.8452 0.9157 0.3593; 0.9150 0.8747 0.0976; 0.9252 0.5972 0.8369; 0.8236 0.5982 0.5824; 0.9240 0.6072 0.3441; 0.8334 0.6104 0.0921; 0.8597 0.3603 0.8782; 0.8838 0.3609 0.6280; 0.8582 0.3462 0.3722; 0.8933 0.3728 0.1222; 0.9139 0.1012 0.8784; 0.8600 0.1069 0.5884; 0.8308 0.1315 0.1629; 0.6176 0.8922 0.8753; 0.6463 0.8921 0.6244; 0.5961 0.8792 0.3808; 0.6574 0.9037 0.1331; 0.6773 0.6544 0.8363; 0.5773 0.6539 0.5795; 0.6817 0.6547 0.3286; 0.5805 0.6585 0.0777; 0.6140 0.3888 0.8805; 0.6346 0.3898 0.6288; 0.6114 0.3851 0.3797; 0.6421 0.3895 0.1295; 0.6766 0.1498 0.8383; 0.5720 0.1482 0.5923; 0.6549 0.1307 0.3515; 0.5781 0.1535 0.0877; 0.3677 0.8532 0.8779; 0.3953 0.8624 0.6230; 0.3493 0.8621 0.3677; 0.4067 0.8642 0.1245; 0.4271 0.5898 0.8225; 0.3225 0.5953 0.5799; 0.4291 0.5885 0.3311; 0.3313 0.6014 0.0865; 0.3556 0.3607 0.8736; 0.3833 0.3538 0.6232; 0.3564 0.3564 0.3736; 0.3905 0.3563 0.1218; 0.4215 0.1018 0.8381; 0.3024 0.0904 0.5810; 0.3881 0.1039 0.3298; 0.3230 0.0876 0.0825; 0.1101 0.8973 0.9010; 0.1481 0.8736 0.6498; 0.0763 0.8648 0.4145; 0.1675 0.8831 0.1679; 0.1741 0.6500 0.8505; 0.0833 0.6235 0.6081; 0.1736 0.6452 0.3427; 0.0862 0.6475 0.0999; 0.1058 0.3887 0.8702; 0.1287 0.3504 0.6199; 0.1105 0.3816 0.3629; 0.1399 0.3739 0.1205; 0.1636 0.1497 0.8196; 0.0591 0.1293 0.4083; 0.0743 0.1327 0.0844"}}, "notes_on_the_results": {"doubts": ["In every method the polar cell lies 40 to 44% of the way from the pure phase to the tetragonal phase, so its piezoelectric constants can be far from an undistorted one's.", "The polar phase's ions don't respond linearly to fields of ±1 MV/cm in r²SCAN+rVV10, so its linear values may hold only for much smaller ones.", "In r²SCAN+rVV10 and r²SCAN the monoclinic cell lies 25 to 26% of the way from the pure phase to the tetragonal phase, so its permittivity can be far from an undistorted one's."]}, "run_times": ["one phase's search with PET-MAD, and its r²SCAN+rVV10 relaxations in our DFT code, 6 runs (94 atoms): 828 to 6,697 s each on 8 vCPUs (AMD EPYC, Intel Xeon).", "r²SCAN+rVV10 relaxations and responses to fields and strains, for 3 phases, in our DFT code (94 atoms): 4,494 s on 16 vCPUs (Intel Xeon).", "the phases relaxed again in r²SCAN, in our DFT code, with steps from PET-MAD (94 atoms): 208 s on 8 vCPUs (Intel Xeon).", "r²SCAN relaxations and responses to fields and strains, for 3 phases, in our DFT code (94 atoms): 1,200 s on 16 vCPUs (AMD EPYC).", "the phases relaxed again in PBEsol, in our DFT code, with steps from PET-MAD (94 atoms): 138 s on 8 vCPUs (AMD EPYC).", "PBEsol relaxations and responses to fields and strains, for 3 phases, in our DFT code (94 atoms): 1,519 s on 16 vCPUs (Intel Xeon).", "the phases relaxed again in LDA, in our DFT code, with steps from PET-MAD (94 atoms): 412 s on 8 vCPUs (Intel Xeon).", "LDA relaxations and responses to fields and strains, for 2 phases, in our DFT code (94 atoms): 390 s on 16 vCPUs (AMD EPYC).", "HSE06 relaxations and responses to fields and strains, for 3 phases, in our DFT code (94 atoms): 329 s on one H100."]}